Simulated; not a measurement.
{"formula": "CaSn4Te5", "space_group": "I4/mmm", "property": "phonon spectrum", "method": {"name": "harmonic phonons by finite displacements in r²SCAN+rVV10", "program": "Our DFT code for the forces and phonopy 4.13 for the interpolation, with our own scripts for the force constants and sums", "known_error": "In our tests of r²SCAN, 11 of 136 crystals with a measured structure had an imaginary mode, and in 7 crystals whose lowest mode was at 20i to 73i cm⁻¹, VASP's lay within 9 cm⁻¹ of it."}, "notes": ["The force constants are from frozen waves at 4 distinct wavevectors, on a superlattice that is at least 8 Å across.", "The LO–TO splitting is from Born charges and ε∞ found by perturbation theory in our DFT code with r²SCAN.", "The optical frequencies at Γ are without the shift of the longitudinal modes.", "The zone's boundary is listed only where a wave doubles the cell.", "The dispersion's lines are in the reciprocal axes of the conventional cell, and run from Γ up to the wave that doubles the primitive cell. A point with * is interpolated, which is least sure for the lowest branches, and can make a real mode imaginary. At ζ = 0 the longitudinal modes have their shift for that direction. On a superlattice under 10 Å across, a low mode with * can be off by half or more, as one was in our test of HfVGe.", "A negative frequency is an imaginary one.", "Wavevectors q are in the reciprocal axes of the conventional cell.", "The values leave out spin–orbit coupling.", "The remaining notes are on the crystal's structure and ground state.", "The ground state's two gaps alone don't show whether spin–orbit coupling has inverted the bands.", "With spin–orbit coupling a gap in r²SCAN+rVV10 is usually too narrow, unless the bands are inverted, so it needn't be nearer the real one than the gap without."], "caution": "Some of these results are doubtful; see the notes after them.", "structure": {"cell": {"a": 4.479, "c": 31.822}, "sites": [["Ca", "2a", 0, 0, 0], ["Sn", "4e", 0, 0, 0.2007], ["Sn", "4e", 0, 0, 0.3997], ["Te", "2b", 0, 0, 0.5], ["Te", "4e", 0, 0, 0.1003], ["Te", "4e", 0, 0, 0.3]], "relaxed_in": "r²SCAN+rVV10", "starting_structure": "a calculated one, made by putting other elements into a structure from the Materials Project or the Crystallography Open Database and relaxing it with the learned potential PET-OMat"}, "values": {"has_imaginary_modes": true, "most_imaginary_frequency_cm-1": -24, "most_imaginary_at": "Γ", "highest_frequency_cm-1": 197, "optical_frequencies_at_gamma_cm-1": [-24, -24, 24, 24, 28, 28, 32, 32, 37, 37, 40, 40, 41, 55, 55, 62, 62, 64, 72, 76, 84, 91, 112, 122, 166, 170, 170], "highest_longitudinal_frequency_at_gamma_cm-1": 173, "frequencies_at_zone_boundary_cm-1": {"q = (0, 0, 1)": [-21, -21, 15, 15, 15, 15, 25, 25, 32, 32, 33, 33, 42, 44, 44, 45, 55, 55, 56, 62, 62, 80, 88, 98, 102, 111, 132, 170, 170, 175], "q = (1/2, 1/2, 0)": [33, 35, 36, 38, 42, 45, 46, 46, 46, 55, 59, 62, 63, 64, 64, 67, 70, 71, 72, 73, 74, 74, 82, 85, 90, 96, 101, 162, 176, 176], "q = (1/2, 0, 1/2)": [47, 52, 64, 67, 71, 72, 73, 75, 75, 75, 87, 94, 97, 98, 99, 99, 101, 101, 103, 104, 105, 106, 111, 114, 119, 123, 126, 146, 168, 197]}, "dispersion_cm-1": {"(ζ, 0, 0)": {"ζ = 0": [-24, 0, 0, 0, 24, 24, 28, 28, 32, 32, 37, 37, 38, 40, 41, 55, 55, 62, 62, 64, 72, 76, 84, 91, 112, 114, 122, 166, 170, 173], "ζ = 1/2*": [46, 55, 61, 66, 71, 73, 75, 75, 75, 77, 84, 94, 97, 99, 99, 99, 101, 101, 103, 104, 105, 106, 111, 114, 118, 125, 126, 146, 168, 197], "ζ = 1": [-21, -21, 15, 15, 15, 15, 25, 25, 32, 32, 33, 33, 42, 44, 44, 45, 55, 55, 56, 62, 62, 80, 88, 98, 102, 111, 132, 170, 170, 175]}, "(ζ, ζ, 0)": {"ζ = 0": [-24, 0, 0, 0, 24, 24, 28, 28, 32, 32, 37, 37, 38, 40, 41, 55, 55, 62, 62, 64, 72, 76, 84, 91, 112, 114, 122, 166, 170, 173], "ζ = 1/4*": [35, 46, 47, 58, 59, 64, 64, 65, 66, 67, 68, 73, 74, 77, 79, 81, 84, 85, 87, 88, 89, 91, 95, 96, 109, 116, 117, 165, 168, 179], "ζ = 1/2": [33, 35, 36, 38, 42, 45, 46, 46, 46, 55, 59, 62, 63, 64, 64, 67, 70, 71, 72, 73, 74, 74, 82, 85, 90, 96, 101, 162, 176, 176]}, "(0, 0, ζ)": {"ζ = 0": [-24, -24, 0, 0, 0, 24, 24, 28, 28, 32, 32, 37, 37, 40, 40, 55, 55, 62, 62, 64, 71, 76, 84, 91, 102, 122, 127, 170, 170, 173], "ζ = 1/2*": [-23, -23, 8, 8, 20, 20, 23, 29, 29, 31, 31, 34, 34, 43, 43, 55, 55, 55, 62, 62, 66, 81, 83, 94, 102, 116, 130, 170, 170, 174], "ζ = 1": [-21, -21, 15, 15, 15, 15, 25, 25, 32, 32, 33, 33, 42, 44, 44, 45, 55, 55, 56, 62, 62, 80, 88, 98, 102, 111, 132, 170, 170, 175]}}, "density_of_states": {"bin_width_cm-1": 10, "percent_of_modes": [0, 0, 1, 3, 7, 10, 16, 13, 14, 13, 7, 3, 3, 0, 0, 1, 5, 2, 1, 1], "percent_imaginary": 0.1}, "mean_frequency_cm-1": null, "zero_point_energy_meV_per_atom": null, "vibrational_entropy_J_per_K_mol_atoms": null, "isochoric_heat_capacity_J_per_K_mol_atoms": null}, "ground_state": {"method": "r²SCAN+rVV10", "program": "our DFT code", "energy_above_hull_meV_per_atom": 10, "magnetic_order": "none"}, "notes_on_the_results": {"notes": ["There are imaginary modes at 2 of the 4 wavevectors that were calculated. The lowest calculated mode is 24i cm⁻¹ at Γ. It has 58% of its kinetic energy on Sn and 41% on Te, and moves the atoms mostly perpendicular to c. Sn moves furthest. So the crystal would probably distort at 0 K, unless zero-point motion prevents it. Heat can make such a structure stable, which harmonic phonons can't show.", "The sums over the modes don't count as values, since they need every mode to be real. With every imaginary mode, which is 0.1% of all, taken as a real one of the same size, the sums over the zone give a mean frequency of 86 cm⁻¹, a zero-point energy of 15.9 meV per atom, and at 298 K an entropy of 49.2 and a heat capacity of 24.5 J/(K·mol of atoms). The lowest gap in the spectrum runs from 132 to 146 cm⁻¹.", "The remaining notes are on the crystal's structure and ground state.", "In r²SCAN+rVV10, a gap as narrow as this crystal's is often half the real one, or less."]}, "run_times": {"this_property": ["Our DFT code, r²SCAN+rVV10 single point (10 atoms, 200 k-points): 29 s on 4 vCPUs (AMD EPYC).", "Our DFT code, r²SCAN+rVV10 single point, 34 runs: from 12 s (10 atoms, 200 k-points) to 88 s (20 atoms, 100 k-points) on 16 vCPUs, summing to 23 min.", "Our DFT code, r²SCAN DFPT permittivity and Born charges with their ground state (10 atoms, 144 k-points, further k-points of its own for the field's response): 9.8 min on 4 vCPUs (Intel Xeon 6975P-C).", "phonopy, phonon spectrum and thermal properties from given force constants (10 atoms): 2 s on 4 vCPUs (AMD EPYC).", "phonopy, phonon density of states from given force constants (10 atoms): 2 s on 4 vCPUs (AMD EPYC).", "phonopy, phonon dispersion from given force constants (10 atoms): 2 s on 4 vCPUs (AMD EPYC).", "Together these used 6.9 vCPU-hours."]}}